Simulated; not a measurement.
{"formula": "Rb3Bi2NpTe6", "space_group": "C2/m", "property": "refractive index and optical absorption", "method": {"name": "r²SCAN+rVV10 by independent particles, moved to HSE06's gap, without excitons, local fields, phonons or spin–orbit coupling", "program": "dft", "known_error": "In our test on PbTe, whose gap spin–orbit coupling nearly closes, this method falsely made it a solar cell of 28% efficiency."}, "notes": ["In a magnet one shift for all transitions is crude, and those within an ion's own shell, which colour many such crystals, are missing. With Bi and Np, spin–orbit coupling could lower the edge by anything from almost nothing to about 1.2 eV, and no value from this spectrum is corrected for that. If p, d or f levels of Bi, Np and Te form a band edge, spin–orbit coupling mixes them, which can brighten a weak or forbidden transition, though not one that parity forbids, and can shrink the spread between polarisations. r²SCAN+rVV10 misplaces the f levels of Np, so the transitions from or to them are unreliable.", "Spin–orbit coupling, which is left out, splits a partly filled f shell, and may change the gap and this spectrum markedly.", "The onsets share the error of HSE06's gap. We have no test on such magnets, and in our tests on four magnetic dioxides of actinides HSE06 missed the measured gap by 0.3 eV on average.", "The remaining notes are on the crystal's structure and ground state.", "A partly filled 5f shell has several states in r²SCAN, and a calculation can end in one that is up to 0.1 eV per atom above the lowest, with another gap and another ranking of the magnetic orders.", "The ground state's moments on neptunium are the spins alone, without the orbital moments that spin–orbit coupling brings. The real moments on neptunium, and their order, may be quite different, or they may vanish.", "The ground state's band edges weren't searched for again with spin–orbit coupling, so its gap with that may be too wide. The ground state's two gaps alone don't show whether spin–orbit coupling has inverted the bands.", "With moments on an open 5f shell, the gap in r²SCAN+rVV10 was typically one to two thirds of HSE06's in our tests, both without spin–orbit coupling, which may narrow them.", "With spin–orbit coupling a gap in r²SCAN+rVV10 is usually too narrow, unless the bands are inverted, so it needn't be nearer the real one than the gap without.", "r²SCAN+rVV10 can choose the wrong magnetic order, or give one to a crystal that really has none."], "caution": "Some of these results are doubtful; see the notes after them.", "structure": {"cell": {"a": 7.931, "b": 13.737, "c": 8.879, "beta": 107.33}, "sites": [["Rb", "2a", 0, 0, 0], ["Rb", "4g", 0, 0.3337, 0], ["Bi", "4h", 0, 0.1667, 0.5], ["Np", "2d", 0, 0.5, 0.5], ["Te", "4i", 0.2333, 0, 0.706], ["Te", "8j", 0.2364, 0.3323, 0.7062]], "relaxed_in": "r²SCAN+rVV10", "starting_structure": "a calculated one from the Alexandria database"}, "values": {"refractive_index_at_long_wavelengths": 2.79, "electronic_permittivity": 7.8, "refractive_index_at_589_nm": 3.17, "refractive_index_at_589_nm_by_polarisation": {"perpendicular to the ab plane": 2.88, "nearly perpendicular to the ac plane": 3.3, "at 3° from a": 3.3}, "birefringence_at_long_wavelengths": 0.249, "birefringence_at_589_nm": 0.414, "abbe_number": null, "onset_of_direct_absorption_at_1_per_μm_eV": 2.6, "onset_above_band_gap_eV": 0.36, "onset_of_direct_absorption_at_10_per_μm_eV": 2.79, "direct_absorption_at_589_nm_per_μm": 0, "efficiency_of_an_ideal_solar_cell_0.5_μm_thick_by_direct_absorption_percent": 9.6}, "ground_state": {"method": "r²SCAN+rVV10", "program": "dft", "energy_above_hull_meV_per_atom": 4, "magnetic_order": "antiferromagnetic", "kind_of_order_is_decided_in_this_method": false}, "notes_on_the_results": {"notes": ["Spin–orbit coupling takes much of r²SCAN+rVV10's gap, so this spectrum, which lacks it, may be far from the real one.", "Every transition is moved up by 0.83 eV, which makes the least direct gap 2.32 eV, as in HSE06. The band gap in HSE06 is 2.24 eV, and without phonons nothing is absorbed between the two.", "The transition across r²SCAN+rVV10's least direct gap is forbidden or nearly so: its Kane energy 2|p|²/m is under 0.01 eV. The first transition at that point whose mean Kane energy is 1 eV or more lies 0.98 eV higher.", "Some polarisation reaches 1 per μm at 2.58 eV, and at 2.69 eV all of them do, a spread of 0.11 eV. The first polarisation lies at 45° from b and the last nearly perpendicular to the ab plane, 85° apart.", "Up to 9 eV, the mean ε₂, smoothed by 0.1 eV, has peaks of 18 at 3.8 eV and 5.6 at 6.7 eV.", "The mean index rises by 0.4493 from 656 to 486 nm, for an Abbe number of 4.8, which doesn't count, since the crystal absorbs at or near those wavelengths.", "Sunlight (AM1.5G) offers 9.9 mA/cm² above the band gap of 2.24 eV, of which a film 500 nm thick on a mirror, with no reflection at its front, absorbs 5.4 by direct transitions. With only the radiative loss of a perfect absorber with that gap, a film's efficiency would be 9.6%.", "The remaining notes are on the crystal's structure and ground state.", "The magnetic order is undecided, since the lowest states are too close to rank with confidence. The spins lie 7.9 Å or more apart and hardly couple, so they would be paramagnetic at all but the lowest temperatures.", "The gap depends on the order: in r²SCAN+rVV10 and on the same k-points, another state, with a net moment of 4.0 μB per formula unit, has a gap that is 0.05 eV narrower."]}, "run_times": {"this_property": ["HSE06 single point with band energies, 2 runs (24 atoms, 6 k-points, bands at 6 k-points, spin-polarised): 21 to 28 min each on 32 vCPUs (Intel Xeon).", "PBEsol+U single point, 2 runs (24 atoms, 4 k-points, spin-polarised): 67 s to 20 min each on 4 vCPUs (Intel Xeon).", "PBEsol+U search for the lowest filling of the orbitals (24 atoms, 4 k-points, spin-polarised, light settings): 20 min on 4 vCPUs (Intel Xeon).", "r²SCAN+rVV10 single point with independent-particle optics, 2 runs (24 atoms, 64 k-points, spin-polarised): 7.3 min (1 k-point for the optics, 66 empty bands) and 3.1 h (178 empty bands, k·p interpolation between the k-points) on 16 vCPUs (Intel Xeon).", "Together these used 80 vCPU-hours."]}}